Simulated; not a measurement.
{"formula": "BiMgVO5", "space_group": "P2_1/c", "property": "orbital make-up of the electronic states", "method": {"name": "r²SCAN, with Löwdin's projections of the states", "program": "our DFT code", "known_error": "In our tests on 61 crystals, our DFT code and VASP agreed within 0.05 eV on a centre and 1 point on a share nine times in ten, but another choice of orbitals often changes a share by 10 to 60% of itself, and typically moves a centre by 0.1 eV, or by 0.3 for an early metal's d and 0.7 for a metal's p."}, "notes": ["Our DFT code projects the states on free atoms' orbitals, made orthogonal by Löwdin's method, and our own script averages over energy, so counts and shares are approximate.", "A shell's centre is the mean energy of the middle 80% of its filled states, over all its element's atoms, and its marks are the means around their 10% and 90% points. Its count includes its share of the bonds, so a formally empty shell has one too.", "What a shell has below the lowest energy that is counted, as in the 2s bands of N, O and F, is left out, so its count can be short.", "Energies are from the valence-band top, and states are counted down to −12 eV, or −17 for Bi 6s. A shell may have gaps between its marks, so its centre is a mean and needn't be a level. Weight in a distant band can pull a mark far out, and the centre too.", "The shares of the highest filled and the lowest empty state are means over any states that are degenerate with them. Those within 0.3 eV can differ, since a flatter band nearby can outweigh that state.", "The rest of the states lies in shells that aren't named, such as most elements' outer s, or in no orbital, as between the atoms. Most metals' empty p shells aren't projected on, so their neighbours' counts and shares take in part of that weight.", "These states are calculated without spin–orbit coupling, which would split Bi 6p.", "The remaining notes are on the crystal's structure and ground state.", "With spin–orbit coupling a gap in r²SCAN is usually too narrow, so it needn't be nearer the real one than the gap without."], "caution": "The crystal's structure or ground state is in some doubt; see the notes after the results.", "values": {"filled_shells": {"Bi 6s": {"electrons_per_atom": 1.7, "centre_eV": -7.68, "lower_mark_eV": -9.3, "upper_mark_eV": -0.7}, "Bi 6p": {"electrons_per_atom": 1.3, "centre_eV": -3.15, "lower_mark_eV": -4.5, "upper_mark_eV": -0.7}, "V 3d": {"electrons_per_atom": 2.9, "centre_eV": -3.24, "lower_mark_eV": -4.3, "upper_mark_eV": -1.7}, "O 2p": {"electrons_per_atom": 5.0, "centre_eV": -2.2, "lower_mark_eV": -4.1, "upper_mark_eV": -0.7}}, "shares_within_0.3_eV_of_the_valence_band_top_percent": {"O 2p": 77, "Bi 6s": 11, "Bi 6p": 7, "V 3d": 2, "the rest": 2}, "shares_within_0.3_eV_of_the_conduction_band_bottom_percent": {"V 3d": 65, "O 2p": 20, "Bi 6p": 11, "the rest": 4}, "shares_of_the_highest_filled_state_percent": {"O 2p": 76, "Bi 6s": 12, "Bi 6p": 8, "V 3d": 2, "the rest": 2}, "shares_of_the_lowest_empty_state_percent": {"V 3d": 64, "Bi 6p": 17, "O 2p": 15, "the rest": 4}}, "structure": {"cell": {"a": 5.31, "b": 11.605, "c": 7.847, "beta": 113.03}, "sites": [["Bi", "4e", 0.0656, 0.0947, 0.1796], ["Mg", "4e", 0.4491, 0.079, 0.8236], ["V", "4e", 0.1897, 0.6492, 0.9732], ["O", "4e", 0.1493, 0.1729, 0.6311], ["O", "4e", 0.2373, 0.0261, 0.9837], ["O", "4e", 0.2569, 0.5731, 0.1741], ["O", "4e", 0.2958, 0.5699, 0.8261], ["O", "4e", 0.3261, 0.7145, 0.5155]], "relaxed_in": "r²SCAN", "starting_structure": "a calculated one from the Materials Project"}, "ground_state": {"method": "r²SCAN", "program": "our DFT code", "energy_above_hull_meV_per_atom": 0, "magnetic_order": "none"}, "notes_on_the_results": {"notes": ["The remaining notes are on the crystal's structure and ground state.", "Learned potentials relaxed some other structures of this formula and put them higher, and DFT didn't calculate them, so one may still be lower.", "The ground state's band edges weren't searched for again with spin–orbit coupling, so its gap with that may be too wide.", "Without spin–orbit coupling, a wide gap in r²SCAN of an oxide of Bi is typically within about 10% of the measured edge of absorption."]}, "run_times": {"this_property": ["Our DFT code, r²SCAN single point with density of states (32 atoms, 60 k-points, 440-point k-mesh for the density of states): 69 s on 16 vCPUs (AMD EPYC)."]}}